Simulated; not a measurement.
{"formula": "ScPdAgZn", "space_group": "F-43m", "property": "Bader charges", "method": {"name": "r²SCAN, with Bader's analysis of the density", "program": "our DFT code", "known_error": "In our tests on over 100 crystals, our DFT code's and VASP's mean charges of an element differed by 0.01 e in the median, and by about 0.3 e at most, in perchlorates, where our DFT code's match a calculation with all the electrons."}, "notes": ["A Bader charge is not an oxidation state: in a salt it's usually smaller, and in an alloy it also counts how the atoms share the space.", "Our own script averages the atoms' charges, and gives any maximum of the density on a bond between two like atoms of a non-metal or metalloid to those atoms.", "Electrons between the atoms, as in an electride, count as an atom's unless the density has a maximum there."], "values": {"mean_charges_e": {"Sc": 1.63, "Pd": -1.06, "Ag": -0.67, "Zn": 0.11}, "mean_basin_volumes_Å3": {"Sc": 10.5, "Pd": 21.4, "Ag": 20.0, "Zn": 14.4}}, "structure": {"cell": {"a": 6.422}, "sites": [["Sc", "4a", 0, 0, 0], ["Pd", "4c", 0.25, 0.25, 0.25], ["Ag", "4d", 0.75, 0.75, 0.75], ["Zn", "4b", 0.5, 0.5, 0.5]], "relaxed_in": "r²SCAN", "starting_structure": "a calculated one from the Open Quantum Materials Database"}, "ground_state": {"method": "r²SCAN", "program": "our DFT code", "energy_above_hull_meV_per_atom": 62, "magnetic_order": "none"}, "run_times": {"this_property": ["Our DFT code, r²SCAN single point with Bader charges (4 atoms, 15×15×15 k-mesh): 18 s on 4 vCPUs (Intel Xeon)."]}}